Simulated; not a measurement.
{"formula": "KMnBi", "space_group": "P4/nmm", "property": "infrared spectrum", "method": {"name": "r²SCAN+rVV10, from the harmonic vibrations at Γ and the Born charges, with those charges from Berry phases, and with the electronic permittivity in HSE06", "program": "dft", "known_error": "In our tests of r²SCAN on 200 measured infrared and Raman lines of 41 crystals, half of the frequencies were within 1.6% and nine in ten within 7%, soft ones worst, but no intensity was compared with a measurement; none of those tests was on a magnet."}, "notes": ["In our tests HSE06's electronic permittivity was 5% below the measured one in MnO, and 7 to 25% below PBEsol+U's in four oxides.", "By symmetry, the optical modes are 2A1g + B1g + 3Eg, seen in Raman spectra alone; and 2A2u + 2Eu, seen in infrared spectra alone.", "Only a few kinds of bond are examined in naming a mode's motion, so it may also stretch others.", "The lines are at their harmonic, transverse frequencies. Stability away from Γ wasn't calculated. Intensities are areas, averaged over directions and for a mole of the formula as it's written. A relative one has the largest as 100, and is null where symmetry forbids the line. Brackets give the direction of the field that is absorbed. Only the main shares of the kinetic energy are given.", "The remaining notes are on the crystal's structure and ground state.", "The ground state's two gaps alone don't show whether spin–orbit coupling has inverted the bands.", "Without spin–orbit coupling, the gap in r²SCAN+rVV10 of a compound of Pb, Bi or Po can be far wider than the real one, as it is in PbTe and Bi₂Te₃.", "With spin–orbit coupling a gap in r²SCAN+rVV10 is usually too narrow, unless the bands are inverted, so it needn't be nearer the real one than the gap without.", "r²SCAN+rVV10 can choose the wrong magnetic order, or give one to a crystal that really has none."], "caution": "Some of these results are doubtful; see the notes after them.", "values": {"infrared_active_lines": 4, "strongest_line_cm-1": 151, "its_intensity_km_per_mol": 151, "total_intensity_km_per_mol": 250, "highest_polar_longitudinal_frequency_cm-1": 184, "lines": [{"frequency_cm-1": 52, "symmetry": "Eg", "relative_intensity": null, "raman_active": true, "kinetic_energy": "Bi 80%"}, {"frequency_cm-1": 87, "symmetry": "A1g", "relative_intensity": null, "raman_active": true, "kinetic_energy": "Bi 99%"}, {"frequency_cm-1": 103, "symmetry": "A2u (∥ c)", "relative_intensity": 36, "raman_active": false, "kinetic_energy": "K 83%, Bi 16%"}, {"frequency_cm-1": 112, "symmetry": "Eu (⊥ c)", "relative_intensity": 28, "raman_active": false, "kinetic_energy": "K 87%"}, {"frequency_cm-1": 114, "symmetry": "Eg", "relative_intensity": null, "raman_active": true, "kinetic_energy": "K 80%, Mn 20%"}, {"frequency_cm-1": 118, "symmetry": "A1g", "relative_intensity": null, "raman_active": true, "kinetic_energy": "K 99%"}, {"frequency_cm-1": 146, "symmetry": "B1g", "relative_intensity": null, "raman_active": true, "kinetic_energy": "Mn 100%", "motion": "stretches Mn–Bi"}, {"frequency_cm-1": 151, "symmetry": "Eu (⊥ c)", "relative_intensity": 100, "raman_active": false, "kinetic_energy": "Mn 77%, Bi 22%", "motion": "stretches Mn–Bi"}, {"frequency_cm-1": 152, "symmetry": "Eg", "relative_intensity": null, "raman_active": true, "kinetic_energy": "Mn 66%, Bi 20%", "motion": "stretches Mn–Bi"}, {"frequency_cm-1": 184, "symmetry": "A2u (∥ c)", "relative_intensity": 0, "raman_active": false, "kinetic_energy": "Mn 82%", "motion": "stretches Mn–Bi"}]}, "structure": {"origin_choice": 2, "cell": {"a": 4.718, "c": 8.254}, "sites": [["K", "2c", 0.25, 0.25, 0.346], ["Mn", "2a", 0.75, 0.25, 0], ["Bi", "2c", 0.25, 0.25, 0.8011]], "relaxed_in": "r²SCAN+rVV10", "starting_structure": "a calculated one from the Materials Project"}, "ground_state": {"method": "r²SCAN+rVV10", "program": "dft", "energy_above_hull_meV_per_atom": 0, "magnetic_order": "antiferromagnetic"}, "notes_on_the_results": {"notes": ["The Born charges, as means over directions and each element's atoms, are 1.08 for K, 1.12 for Mn and −2.20 for Bi. A line's dipole needn't follow from the mean Born charges, since their principal values run from 0.21 to 1.58 for Mn and from −2.54 to −1.53 for Bi.", "Spin–orbit coupling may invert the bands, and these values, which leave it out, could then be far off."]}, "run_times": {"this_property": ["r²SCAN+rVV10 finite-difference Γ-point phonons with their ground state (6 atoms, 128 k-points, spin-polarised): 98 s on 16 vCPUs (Intel Xeon).", "r²SCAN+rVV10 single point with Berry-phase polarisation (6 atoms, 320 k-points, spin-polarised): 33 s on 4 vCPUs (Intel Xeon).", "r²SCAN+rVV10 single point with Berry-phase polarisation, 8 runs (6 atoms, 320 k-points, spin-polarised): 15 to 37 s each on 16 vCPUs (Intel Xeon), summing to 3.2 min.", "HSE06 single point (6 atoms, 75 k-points, spin-polarised): 47 s on 16 vCPUs (Intel Xeon).", "HSE06 DFPT permittivity and Born charges with their ground state (6 atoms, 75 k-points, 1,152-point non-uniform k-mesh for the field's response in a reduced basis, 18-point k-mesh for the exact exchange in that response, spin-polarised): 21 min on 32 vCPUs (Intel Xeon).", "Together these used 13 vCPU-hours."]}}